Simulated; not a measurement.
{"series": "on α-cristobalite SiO₂(101) with 4.9 single silanols per nm²: first a precursor of Si binds at O–H and loses NMe₂ as HNMe₂; and in this step an H atom takes the grafted group's NMe₂, as HNMe₂", "what_changes": "the rest of the precursor", "about": "These values are gathered from the members' own records, and the series may have further members that aren't given here. A pair of members is compared in the methods that have both. The methods disagree on it if two put it in opposite orders, each by more than any stated margin, and it's otherwise too close to tell if one is within that margin. Signs are counted likewise. A percentage is null where the mean size is within the margin. Agreement between methods doesn't show that they're right.", "quantities": [{"quantity": "the adsorption energy, in eV", "methods_and_checks": ["Plane-wave PAW DFT on slabs in the DFT code, with no zero-point terms. A learned potential proposed the structures, r²SCAN+rVV10 converged them, and any other method is a single point on those. This sort of step hasn't been checked against measurements. Where 17 of our saddles' energies from the gas were set against experiments, mostly for small molecules on silicon and metals, r²SCAN+rVV10 was off by 0.38 eV on average (70% of their mean size), and too low in 16. On the same structures the error was 0.30 eV (55%) in rev-vdW-DF2, 0.28 eV (51%) in RPBE. RPBE has no dispersion term, so can put a state that dispersion binds, as it does a large adsorbed molecule, far too high. The methods' agreement is therefore also counted without it. A value “on a cluster” is a hybrid's on the slab, corrected to the named method on a cluster that is cut from it, and so isn't independent of that hybrid's."], "members": [{"member": "SiH(NMe₂)₃", "note": "Its own record lists a doubt.", "r²SCAN+rVV10": -0.13, "CCSD(T) on a cluster": 0.0, "HSE06-D3(BJ)": -0.01, "rev-vdW-DF2": -0.13, "RPBE": 0.09, "ωB97M-V on a cluster": 0.05}, {"member": "SiMe₂(NMe₂)₂", "note": "Its own record lists a doubt. Its radical was aimed by rule.", "r²SCAN+rVV10": -0.1, "CCSD(T) on a cluster": -0.03, "HSE06-D3(BJ)": -0.04, "rev-vdW-DF2": -0.09, "RPBE": 0.1, "ωB97M-V on a cluster": 0.0}], "agreement": {"margin": 0.03, "all methods but CCSD(T) on a cluster and RPBE and ωB97M-V on a cluster": {"on_each_member's_sign": {"agree": 1, "disagree": 0, "too_close_to_tell": 1}, "on_each_pair's_order": {"agree": 0, "disagree": 0, "too_close_to_tell": 1}}, "all methods": {"on_each_member's_sign": {"agree": 0, "disagree": 2}, "on_each_pair's_order": {"agree": 0, "disagree": 1}}, "HSE06-D3(BJ) against r²SCAN+rVV10": {"on_each_member's_sign": {"agree": 1, "disagree": 0, "too_close_to_tell": 1}, "on_each_pair's_order": {"agree": 0, "disagree": 0, "too_close_to_tell": 1}, "mean_difference": 0.09, "mean_absolute_difference_as_percent_of_the_mean_size": 78.3, "mean_absolute_difference_in_changes_between_members_as_percent_of_their_mean_size": null}, "rev-vdW-DF2 against r²SCAN+rVV10": {"on_each_member's_sign": {"agree": 2, "disagree": 0}, "on_each_pair's_order": {"agree": 0, "disagree": 0, "too_close_to_tell": 1}, "mean_difference": 0.005, "mean_absolute_difference_as_percent_of_the_mean_size": 4.3, "mean_absolute_difference_in_changes_between_members_as_percent_of_their_mean_size": null}, "CCSD(T) on a cluster against r²SCAN+rVV10": {"on_each_member's_sign": {"agree": 0, "disagree": 0, "too_close_to_tell": 2}, "on_each_pair's_order": {"agree": 0, "disagree": 0, "too_close_to_tell": 1}, "mean_difference": 0.1, "mean_absolute_difference_as_percent_of_the_mean_size": 87.0, "mean_absolute_difference_in_changes_between_members_as_percent_of_their_mean_size": null}, "RPBE against r²SCAN+rVV10": {"on_each_member's_sign": {"agree": 0, "disagree": 2}, "on_each_pair's_order": {"agree": 0, "disagree": 0, "too_close_to_tell": 1}, "mean_difference": 0.21, "mean_absolute_difference_as_percent_of_the_mean_size": 182.6, "mean_absolute_difference_in_changes_between_members_as_percent_of_their_mean_size": null}, "ωB97M-V on a cluster against r²SCAN+rVV10": {"on_each_member's_sign": {"agree": 0, "disagree": 1, "too_close_to_tell": 1}, "on_each_pair's_order": {"agree": 0, "disagree": 0, "too_close_to_tell": 1}, "mean_difference": 0.14, "mean_absolute_difference_as_percent_of_the_mean_size": 121.7, "mean_absolute_difference_in_changes_between_members_as_percent_of_their_mean_size": null}}}, {"quantity": "the reaction energy, in eV", "methods_and_checks": ["Plane-wave PAW DFT on slabs in the DFT code, with no zero-point terms. A learned potential proposed the structures, r²SCAN+rVV10 converged them, and any other method is a single point on those. This sort of step hasn't been checked against measurements. Where 17 of our saddles' energies from the gas were set against experiments, mostly for small molecules on silicon and metals, r²SCAN+rVV10 was off by 0.38 eV on average (70% of their mean size), and too low in 16. On the same structures the error was 0.30 eV (55%) in rev-vdW-DF2, 0.28 eV (51%) in RPBE. RPBE has no dispersion term, so can put a state that dispersion binds, as it does a large adsorbed molecule, far too high. The methods' agreement is therefore also counted without it. A value “on a cluster” is a hybrid's on the slab, corrected to the named method on a cluster that is cut from it, and so isn't independent of that hybrid's."], "members": [{"member": "SiH(NMe₂)₃", "note": "Its own record lists a doubt.", "r²SCAN+rVV10": 0.24, "CCSD(T) on a cluster": 0.36, "HSE06-D3(BJ)": 0.26, "rev-vdW-DF2": 0.09, "RPBE": -0.46, "ωB97M-V on a cluster": 0.41}, {"member": "SiMe₂(NMe₂)₂", "note": "Its own record lists a doubt. Its radical was aimed by rule.", "r²SCAN+rVV10": 0.36, "CCSD(T) on a cluster": 0.49, "HSE06-D3(BJ)": 0.36, "rev-vdW-DF2": 0.22, "RPBE": -0.43, "ωB97M-V on a cluster": 0.54}], "agreement": {"margin": 0.03, "all methods but CCSD(T) on a cluster and RPBE and ωB97M-V on a cluster": {"on_each_member's_sign": {"agree": 2, "disagree": 0}, "on_each_pair's_order": {"agree": 1, "disagree": 0}}, "all methods": {"on_each_member's_sign": {"agree": 0, "disagree": 2}, "on_each_pair's_order": {"agree": 0, "disagree": 0, "too_close_to_tell": 1}}, "HSE06-D3(BJ) against r²SCAN+rVV10": {"on_each_member's_sign": {"agree": 2, "disagree": 0}, "on_each_pair's_order": {"agree": 1, "disagree": 0}, "mean_difference": 0.01, "mean_absolute_difference_as_percent_of_the_mean_size": 3.3, "mean_absolute_difference_in_changes_between_members_as_percent_of_their_mean_size": 16.7}, "rev-vdW-DF2 against r²SCAN+rVV10": {"on_each_member's_sign": {"agree": 2, "disagree": 0}, "on_each_pair's_order": {"agree": 1, "disagree": 0}, "mean_difference": -0.145, "mean_absolute_difference_as_percent_of_the_mean_size": 48.3, "mean_absolute_difference_in_changes_between_members_as_percent_of_their_mean_size": 8.3}, "CCSD(T) on a cluster against r²SCAN+rVV10": {"on_each_member's_sign": {"agree": 2, "disagree": 0}, "on_each_pair's_order": {"agree": 1, "disagree": 0}, "mean_difference": 0.125, "mean_absolute_difference_as_percent_of_the_mean_size": 41.7, "mean_absolute_difference_in_changes_between_members_as_percent_of_their_mean_size": 8.3}, "RPBE against r²SCAN+rVV10": {"on_each_member's_sign": {"agree": 0, "disagree": 2}, "on_each_pair's_order": {"agree": 0, "disagree": 0, "too_close_to_tell": 1}, "mean_difference": -0.745, "mean_absolute_difference_as_percent_of_the_mean_size": 248.3, "mean_absolute_difference_in_changes_between_members_as_percent_of_their_mean_size": 75.0}, "ωB97M-V on a cluster against r²SCAN+rVV10": {"on_each_member's_sign": {"agree": 2, "disagree": 0}, "on_each_pair's_order": {"agree": 1, "disagree": 0}, "mean_difference": 0.175, "mean_absolute_difference_as_percent_of_the_mean_size": 58.3, "mean_absolute_difference_in_changes_between_members_as_percent_of_their_mean_size": 8.3}}}]}